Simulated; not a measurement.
{"series": "A free film of a compound in the phase non-polar orthorhombic (Pbcn) with (101) faces, 8 layers of cations thick, at its crystal's own lattice, bare", "what_changes": "the compound", "about": "These values are gathered from the members' own records, and the series may have further members that aren't given here. A pair of members is compared in the methods that have both. The methods disagree on it if two put it in opposite orders, each by more than any stated margin, and it's otherwise too close to tell if one is within that margin. Signs are counted likewise. A percentage is null where the mean size is within the margin. Agreement between methods doesn't show that they're right.", "quantities": [{"quantity": "the mean surface energy of its two faces, in J/m²", "methods_and_checks": ["Single points, in VASP unless another code is named, on r²SCAN+rVV10 structures that the learned potential PET-MAD searched, at 0 K with static nuclei. One-shot HSE06 is HSE06's energy and levels on r²SCAN+rVV10's orbitals, without self-consistency. r²SCAN+rVV10's bare surface energies, as means over Wulff shapes, against 17 measured on oxides, nearly all by calorimetry on powders: 28% off on average (our mark is 25%), and 7 are too large in size; the changes between them are 79% off (mark 50%), and 37 of 49 go the right way. This missed our marks. The measurements disagree too: monoclinic ZrO2 has 3.45 J/m² by its heat of solution (Radha et al., 2009), and 1.93 by that of adsorbing water (Drazin and Castro, 2015). r²SCAN+rVV10's shifts of the outer atoms, against 18 from diffraction on TiO2, Al2O3, MgO and ZnO: 64% off on average (our mark is 40%), and 12 are too large in size; 16 of 18 have the right sign. This missed our marks. A search with twice the effort, from another seed, found a lower form, by over 0.02 J/m², in 0 of 40 bare films that keep their phase. The largest gain was 0.00 J/m², or 0% of their mean surface energy. The records give the forms so found, but a film with no such start may have missed as much."], "members": [{"member": "HfO2", "note": "A film that we count as having left this phase is 0.13 J/m² lower in r²SCAN+rVV10. Any faces with which it leaves its phase are passed over, so its faces needn't be those that it has at other thicknesses.", "r²SCAN+rVV10": 1.932, "r²SCAN": 1.728, "PBEsol": 1.569, "LDA": 1.771, "one-shot HSE06": 1.64, "HSE06": 1.636}, {"member": "ZrO2", "note": "It has left its phase, as it was cut. ZrO2's free Pbcn crystal isn't quite a minimum in r²SCAN+rVV10. A further search with PET-MAD did find a form that passes our marks. We set that aside, since its surface energy is well above like films'."}, {"member": "Hf0.5Zr0.5O2", "note": "A film that we count as having left this phase is 0.20 J/m² lower in r²SCAN+rVV10. It narrowly fails our marks itself, but is counted as keeping its phase, since it has a thicker film's faces. Any faces with which it leaves its phase are passed over, so its faces needn't be those that it has at other thicknesses.", "r²SCAN+rVV10": 1.771, "r²SCAN": 1.58, "PBEsol": 1.426, "LDA": 1.598, "one-shot HSE06": 1.523, "HSE06": 1.516}], "agreement": {"margin": 0.02, "all methods": {"on_each_member's_sign": {"agree": 2, "disagree": 0}, "on_each_pair's_order": {"agree": 1, "disagree": 0}}, "r²SCAN against r²SCAN+rVV10": {"on_each_member's_sign": {"agree": 2, "disagree": 0}, "on_each_pair's_order": {"agree": 1, "disagree": 0}, "mean_difference": -0.197, "mean_absolute_difference_as_percent_of_the_mean_size": 10.7, "mean_absolute_difference_in_changes_between_members_as_percent_of_their_mean_size": 8.1}, "PBEsol against r²SCAN+rVV10": {"on_each_member's_sign": {"agree": 2, "disagree": 0}, "on_each_pair's_order": {"agree": 1, "disagree": 0}, "mean_difference": -0.354, "mean_absolute_difference_as_percent_of_the_mean_size": 19.1, "mean_absolute_difference_in_changes_between_members_as_percent_of_their_mean_size": 11.2}, "LDA against r²SCAN+rVV10": {"on_each_member's_sign": {"agree": 2, "disagree": 0}, "on_each_pair's_order": {"agree": 1, "disagree": 0}, "mean_difference": -0.167, "mean_absolute_difference_as_percent_of_the_mean_size": 9.0, "mean_absolute_difference_in_changes_between_members_as_percent_of_their_mean_size": 7.5}, "one-shot HSE06 against r²SCAN+rVV10": {"on_each_member's_sign": {"agree": 2, "disagree": 0}, "on_each_pair's_order": {"agree": 1, "disagree": 0}, "mean_difference": -0.27, "mean_absolute_difference_as_percent_of_the_mean_size": 14.6, "mean_absolute_difference_in_changes_between_members_as_percent_of_their_mean_size": 27.3}, "HSE06 against r²SCAN+rVV10": {"on_each_member's_sign": {"agree": 2, "disagree": 0}, "on_each_pair's_order": {"agree": 1, "disagree": 0}, "mean_difference": -0.275, "mean_absolute_difference_as_percent_of_the_mean_size": 14.9, "mean_absolute_difference_in_changes_between_members_as_percent_of_their_mean_size": 25.5}}}, {"quantity": "the film's energy over the compound's usual crystal, in meV per cation", "methods_and_checks": ["Single points, in VASP unless another code is named, on r²SCAN+rVV10 structures that the learned potential PET-MAD searched, at 0 K with static nuclei. One-shot HSE06 is HSE06's energy and levels on r²SCAN+rVV10's orbitals, without self-consistency. r²SCAN+rVV10's bare surface energies, as means over Wulff shapes, against 17 measured on oxides, nearly all by calorimetry on powders: 28% off on average (our mark is 25%), and 7 are too large in size; the changes between them are 79% off (mark 50%), and 37 of 49 go the right way. This missed our marks. The measurements disagree too: monoclinic ZrO2 has 3.45 J/m² by its heat of solution (Radha et al., 2009), and 1.93 by that of adsorbing water (Drazin and Castro, 2015). r²SCAN+rVV10's shifts of the outer atoms, against 18 from diffraction on TiO2, Al2O3, MgO and ZnO: 64% off on average (our mark is 40%), and 12 are too large in size; 16 of 18 have the right sign. This missed our marks. A search with twice the effort, from another seed, found a lower form, by over 0.02 J/m², in 0 of 40 bare films that keep their phase. The largest gain was 0.00 J/m², or 0% of their mean surface energy. The records give the forms so found, but a film with no such start may have missed as much."], "members": [{"member": "HfO2", "note": "A film that we count as having left this phase is 0.13 J/m² lower in r²SCAN+rVV10. Any faces with which it leaves its phase are passed over, so its faces needn't be those that it has at other thicknesses.", "r²SCAN+rVV10": 735.5, "r²SCAN": 642.7, "PBEsol": 632.7, "LDA": 748.7, "one-shot HSE06": 587.4, "HSE06": 586.4}, {"member": "ZrO2", "note": "It has left its phase, as it was cut. ZrO2's free Pbcn crystal isn't quite a minimum in r²SCAN+rVV10. A further search with PET-MAD did find a form that passes our marks. We set that aside, since its surface energy is well above like films'.", "r²SCAN+rVV10": 550.2, "r²SCAN": 471.6, "PBEsol": 459.4, "LDA": 558.0, "one-shot HSE06": 454.9, "HSE06": 453.1}, {"member": "Hf0.5Zr0.5O2", "note": "A film that we count as having left this phase is 0.20 J/m² lower in r²SCAN+rVV10. It narrowly fails our marks itself, but is counted as keeping its phase, since it has a thicker film's faces. Any faces with which it leaves its phase are passed over, so its faces needn't be those that it has at other thicknesses.", "r²SCAN+rVV10": 697.2, "r²SCAN": 611.9, "PBEsol": 601.3, "LDA": 704.6, "one-shot HSE06": 568.2, "HSE06": 568.0}], "agreement": {"margin": 3.0, "all methods": {"on_each_member's_sign": {"agree": 3, "disagree": 0}, "on_each_pair's_order": {"agree": 3, "disagree": 0}}, "r²SCAN against r²SCAN+rVV10": {"on_each_member's_sign": {"agree": 3, "disagree": 0}, "on_each_pair's_order": {"agree": 3, "disagree": 0}, "mean_difference": -85.6, "mean_absolute_difference_as_percent_of_the_mean_size": 12.9, "mean_absolute_difference_in_changes_between_members_as_percent_of_their_mean_size": 7.7}, "PBEsol against r²SCAN+rVV10": {"on_each_member's_sign": {"agree": 3, "disagree": 0}, "on_each_pair's_order": {"agree": 3, "disagree": 0}, "mean_difference": -96.5, "mean_absolute_difference_as_percent_of_the_mean_size": 14.6, "mean_absolute_difference_in_changes_between_members_as_percent_of_their_mean_size": 6.5}, "LDA against r²SCAN+rVV10": {"on_each_member's_sign": {"agree": 3, "disagree": 0}, "on_each_pair's_order": {"agree": 3, "disagree": 0}, "mean_difference": 9.47, "mean_absolute_difference_as_percent_of_the_mean_size": 1.4, "mean_absolute_difference_in_changes_between_members_as_percent_of_their_mean_size": 3.1}, "one-shot HSE06 against r²SCAN+rVV10": {"on_each_member's_sign": {"agree": 3, "disagree": 0}, "on_each_pair's_order": {"agree": 3, "disagree": 0}, "mean_difference": -124.0, "mean_absolute_difference_as_percent_of_the_mean_size": 18.8, "mean_absolute_difference_in_changes_between_members_as_percent_of_their_mean_size": 28.5}, "HSE06 against r²SCAN+rVV10": {"on_each_member's_sign": {"agree": 3, "disagree": 0}, "on_each_pair's_order": {"agree": 3, "disagree": 0}, "mean_difference": -125.0, "mean_absolute_difference_as_percent_of_the_mean_size": 18.9, "mean_absolute_difference_in_changes_between_members_as_percent_of_their_mean_size": 28.1}}}, {"quantity": "the film's gap, in eV", "methods_and_checks": ["Single points, in VASP unless another code is named, on r²SCAN+rVV10 structures that the learned potential PET-MAD searched, at 0 K with static nuclei. One-shot HSE06 is HSE06's energy and levels on r²SCAN+rVV10's orbitals, without self-consistency. The crystals' ionisation energies in HSE06, one-shot or self-consistent, against 9 from photoemission on oxides and GaN: 7% off on average (our mark is 10%), and 3 are too large in size; the changes between them are 71% off (mark 50%), and 24 of 27 go the right way. This missed our marks. A search with twice the effort, from another seed, found a lower form, by over 0.02 J/m², in 0 of 40 bare films that keep their phase. The largest gain was 0.00 J/m², or 0% of their mean surface energy. The records give the forms so found, but a film with no such start may have missed as much. One-shot gaps are wider than self-consistent ones by 10% in TiO2, 32% in CeO2, and within 5% of them in our other compounds that had both."], "members": [{"member": "HfO2", "note": "A film that we count as having left this phase is 0.13 J/m² lower in r²SCAN+rVV10. Any faces with which it leaves its phase are passed over, so its faces needn't be those that it has at other thicknesses.", "r²SCAN+rVV10": 4.46, "one-shot HSE06": 5.57, "HSE06": 5.41}, {"member": "ZrO2", "note": "It has left its phase, as it was cut. ZrO2's free Pbcn crystal isn't quite a minimum in r²SCAN+rVV10. A further search with PET-MAD did find a form that passes our marks. We set that aside, since its surface energy is well above like films'.", "r²SCAN+rVV10": 4.34, "one-shot HSE06": 5.54, "HSE06": 5.43}, {"member": "Hf0.5Zr0.5O2", "note": "A film that we count as having left this phase is 0.20 J/m² lower in r²SCAN+rVV10. It narrowly fails our marks itself, but is counted as keeping its phase, since it has a thicker film's faces. Any faces with which it leaves its phase are passed over, so its faces needn't be those that it has at other thicknesses.", "r²SCAN+rVV10": 4.37, "one-shot HSE06": 5.57, "HSE06": 5.44}], "agreement": {"margin": 0.05, "all methods": {"on_each_member's_sign": {"agree": 3, "disagree": 0}, "on_each_pair's_order": {"agree": 0, "disagree": 0, "too_close_to_tell": 3}}, "one-shot HSE06 against r²SCAN+rVV10": {"on_each_member's_sign": {"agree": 3, "disagree": 0}, "on_each_pair's_order": {"agree": 0, "disagree": 0, "too_close_to_tell": 3}, "mean_difference": 1.17, "mean_absolute_difference_as_percent_of_the_mean_size": 26.7, "mean_absolute_difference_in_changes_between_members_as_percent_of_their_mean_size": 75.0}, "HSE06 against r²SCAN+rVV10": {"on_each_member's_sign": {"agree": 3, "disagree": 0}, "on_each_pair's_order": {"agree": 0, "disagree": 0, "too_close_to_tell": 3}, "mean_difference": 1.04, "mean_absolute_difference_as_percent_of_the_mean_size": 23.6, "mean_absolute_difference_in_changes_between_members_as_percent_of_their_mean_size": 116.7}}}, {"quantity": "the crystal's ionisation energy through the film's faces, as their mean, in eV", "methods_and_checks": ["Single points, in VASP unless another code is named, on r²SCAN+rVV10 structures that the learned potential PET-MAD searched, at 0 K with static nuclei. One-shot HSE06 is HSE06's energy and levels on r²SCAN+rVV10's orbitals, without self-consistency. The crystals' ionisation energies in HSE06, one-shot or self-consistent, against 9 from photoemission on oxides and GaN: 7% off on average (our mark is 10%), and 3 are too large in size; the changes between them are 71% off (mark 50%), and 24 of 27 go the right way. This missed our marks. A search with twice the effort, from another seed, found a lower form, by over 0.02 J/m², in 0 of 40 bare films that keep their phase. The largest gain was 0.00 J/m², or 0% of their mean surface energy. The records give the forms so found, but a film with no such start may have missed as much. One-shot gaps are wider than self-consistent ones by 10% in TiO2, 32% in CeO2, and within 5% of them in our other compounds that had both."], "members": [{"member": "HfO2", "note": "A film that we count as having left this phase is 0.13 J/m² lower in r²SCAN+rVV10. Any faces with which it leaves its phase are passed over, so its faces needn't be those that it has at other thicknesses.", "r²SCAN+rVV10": 7.21, "one-shot HSE06": 7.95, "HSE06": 7.91}, {"member": "ZrO2", "note": "It has left its phase, as it was cut. ZrO2's free Pbcn crystal isn't quite a minimum in r²SCAN+rVV10. A further search with PET-MAD did find a form that passes our marks. We set that aside, since its surface energy is well above like films'."}, {"member": "Hf0.5Zr0.5O2", "note": "A film that we count as having left this phase is 0.20 J/m² lower in r²SCAN+rVV10. It narrowly fails our marks itself, but is counted as keeping its phase, since it has a thicker film's faces. Any faces with which it leaves its phase are passed over, so its faces needn't be those that it has at other thicknesses.", "r²SCAN+rVV10": 7.24, "one-shot HSE06": 8.0, "HSE06": 7.98}], "agreement": {"margin": 0.05, "all methods": {"on_each_member's_sign": {"agree": 2, "disagree": 0}, "on_each_pair's_order": {"agree": 0, "disagree": 0, "too_close_to_tell": 1}}, "one-shot HSE06 against r²SCAN+rVV10": {"on_each_member's_sign": {"agree": 2, "disagree": 0}, "on_each_pair's_order": {"agree": 0, "disagree": 0, "too_close_to_tell": 1}, "mean_difference": 0.75, "mean_absolute_difference_as_percent_of_the_mean_size": 10.4, "mean_absolute_difference_in_changes_between_members_as_percent_of_their_mean_size": null}, "HSE06 against r²SCAN+rVV10": {"on_each_member's_sign": {"agree": 2, "disagree": 0}, "on_each_pair's_order": {"agree": 0, "disagree": 0, "too_close_to_tell": 1}, "mean_difference": 0.72, "mean_absolute_difference_as_percent_of_the_mean_size": 10.0, "mean_absolute_difference_in_changes_between_members_as_percent_of_their_mean_size": null}}}, {"quantity": "the mean surface stress, in N/m", "methods_and_checks": ["Single points, in VASP unless another code is named, on r²SCAN+rVV10 structures that the learned potential PET-MAD searched, at 0 K with static nuclei. One-shot HSE06 is HSE06's energy and levels on r²SCAN+rVV10's orbitals, without self-consistency. It hasn't been checked against measurements. A search with twice the effort, from another seed, found a lower form, by over 0.02 J/m², in 0 of 40 bare films that keep their phase. The largest gain was 0.00 J/m², or 0% of their mean surface energy. The records give the forms so found, but a film with no such start may have missed as much."], "members": [{"member": "HfO2", "note": "A film that we count as having left this phase is 0.13 J/m² lower in r²SCAN+rVV10. Any faces with which it leaves its phase are passed over, so its faces needn't be those that it has at other thicknesses.", "r²SCAN+rVV10": 4.57}, {"member": "ZrO2", "note": "It has left its phase, as it was cut. ZrO2's free Pbcn crystal isn't quite a minimum in r²SCAN+rVV10. A further search with PET-MAD did find a form that passes our marks. We set that aside, since its surface energy is well above like films'."}, {"member": "Hf0.5Zr0.5O2", "note": "A film that we count as having left this phase is 0.20 J/m² lower in r²SCAN+rVV10. It narrowly fails our marks itself, but is counted as keeping its phase, since it has a thicker film's faces. Any faces with which it leaves its phase are passed over, so its faces needn't be those that it has at other thicknesses.", "r²SCAN+rVV10": 3.47}]}]}